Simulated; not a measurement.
{"material": "Pm-3m NdZn(111) on P6₃/mmc Co(0001)", "family": "joints between two conductors", "design": {"substrate": "Co", "film": "NdZn", "fit": 1}, "method": "One abrupt interface between two stoichiometric slabs in vacuum, at 0 K, with the film strained to the substrate. Indices are on the axes of each space group's standard setting. Each crystal was relaxed beforehand in r²SCAN+rVV10 in VASP. The learned potential PET-MAD ranked its faces and endings, and with D3 chose the arrangement, and but for magnetic metals and some other magnets set the film's thinning and inner displacements and each slab's far face, which DFT holds as they are. r²SCAN+rVV10 in our DFT code (PAW, 480 eV, dipole correction) relaxed up to 6 Å on each side of the interface, and the same atoms of each slab alone, for up to three pairs of endings. The values are those of the pair with the highest work of separation less the cost of its two cuts, which is the potential's less what the bare slabs gain in DFT.", "check_against_measurements": {"summary": "The works were compared with published values for 30 pairs. The 6 pairs of solid elements, whose values rest on estimated surface energies, were 0.27 J/m² off (root mean square), but the 24 of a metal on a carbide, nitride or boride, mostly measured as liquid drops and then raised by 28% (the median by which the solid metals' calculated surface energies exceed their liquids' measured surface tensions), were 1.3 J/m² too high on average, and their differences hardly beat predicting none (1.15 against 1.26 J/m²). The work functions of 41 faces, nearly all of elements, were 0.31 eV off, and 0.11 eV too low on average. Works between other compounds, and the distance, are unchecked. About a fifth of the library was added after this comparison: most of its magnets, ordered alloys and semimetals, every crystal of over 24 atoms, and those with Pr, Nd or a noble gas.", "properties": {"work of separation": {"bar": "missed, with an error in a change of 1.18 J/m², against a bar of 0.45 and 1.44 for predicting no change", "least_change_taken_as_resolved": "1.45 J/m²"}, "contact potential": {"bar": "missed, with an error in a change of 0.41 eV, against a bar of 0.30 and 0.82 for predicting no change", "least_change_taken_as_resolved": "0.45 eV"}}}, "warnings": ["The 4f electrons of Nd are held in the core, as for a trivalent atom, by pslibrary's PAW files with an added f projector that was set by agreement with VASP.", "Nothing tests how far the two crystals would react in time, or whether this interface could be grown. Other faces, endings or oxygen contents can give very different values."], "substrate": {"formula": "Co", "space_group": "P6_3/mmc", "lattice_lengths_A": [2.466, 2.466, 4.003], "face": "(0001)", "cells_in_the_ending": 1, "outer_planes_before_relaxing": "Co, Co at 2.0 Å", "bare_work_function_eV": 5.08}, "film": {"formula": "NdZn", "space_group": "Pm-3m", "lattice_lengths_A": [3.652, 3.652, 3.652], "face": "(111)", "cells_in_the_ending": 1, "outer_planes_before_relaxing": "Zn, Nd at 1.1 Å, Zn at 2.1 Å", "on_the_relaxed_bare_face": "each element's outermost atom lies at a depth of 0.0 Å for Zn and 0.7 Å for Nd", "note": "The lattice lengths are the unstrained crystal's, and the bare levels the strained film's.", "bare_work_function_eV": 4.0}, "fit": "1 cell of NdZn(111) on 4 of Co(0001), with [1-10] along [11-20], in 21.1 Å² and 36 atoms; the film is strained by −4.5% and −4.5% in the plane and +4.9% along its normal", "values": {"work_of_separation_J_per_m2": 3.15, "shortest_distance_across_A": 2.48, "contact_potential_eV": -1.08}, "standard_errors": {}, "definitions": {"work_of_separation_J_per_m2": "The energy to part the interface into two relaxed slabs, with the film still strained.", "shortest_distance_across_A": "The shortest distance between an atom of the substrate and one of the film.", "contact_potential_eV": "The film's work function less the substrate's, on the bare faces that join."}, "search": ["the learned potential PET-MAD, with D3's dispersion, relaxed 32 placings of 2 pairs of endings, and has a work of separation of 3.70 J/m² for this one", "Co ends, before relaxing and in one cell of its face, in Co, Co at 2.0 Å", "NdZn ends, before relaxing and in one cell of its face, in Zn, Nd at 1.1 Å, Zn at 2.1 Å", "the potential has no spin, and was given Ni in place of Co and La in place of Nd", "in the search, ferromagnetic Co kept its bulk's structure throughout"], "other_endings": ["in the same DFT with NdZn ending in Nd, Zn at 1.1 Å, Nd at 2.1 Å, which ranks 0.93 J/m² behind: contact potential −2.77 eV and work of separation 2.24 J/m², with a bare work function of 2.32 eV for NdZn and Nd–Co nearest across (its joined cell's furthest atom, of Zn, moved 0.35 Å)"], "bonding": "shortest distance across 2.48 Å (Zn–Co, the film's atom first); contacts within 1.17 times their covalent radii and 0.7 Å of both atoms' shortest: Zn–Co 14.2 per nm² at 2.48–2.49 Å, Nd–Co 14.2 per nm² at 2.99–3.00 Å", "structure": {"cell_A": [[4.933, 0.0, 0.0], [-2.466, 4.272, 0.0], [0.0, 0.0, 38.4]], "symbols": "Co Co Co Co Co Co Co Co Co Co Co Co Co Co Co Co Co Co Co Co Co Co Co Co Nd Zn Nd Zn Nd Zn Nd Zn Nd Zn Nd Zn", "substrate_atoms": 24, "positions_from_the_learned_potential_A": [[-0.0, 1.42, 7.07], [1.23, 0.71, 9.07], [-0.0, 1.42, 11.07], [1.23, 0.71, 13.07], [-0.0, 1.42, 15.07], [1.23, 0.71, 17.08], [-1.23, 3.56, 7.07], [-0.0, 2.85, 9.07], [-1.23, 3.56, 11.07], [-0.0, 2.85, 13.07], [-1.23, 3.56, 15.07], [-0.0, 2.85, 17.08], [2.47, 1.42, 7.07], [3.7, 0.71, 9.07], [2.47, 1.42, 11.07], [3.7, 0.71, 13.07], [2.47, 1.42, 15.07], [3.7, 0.71, 17.08], [1.23, 3.56, 7.07], [2.47, 2.85, 9.07], [1.23, 3.56, 11.07], [2.47, 2.85, 13.07], [1.23, 3.56, 15.07], [2.47, 2.85, 17.08], [1.2, 0.69, 31.33], [1.21, 3.54, 30.19], [3.67, 2.12, 29.06], [1.22, 0.71, 28.04], [1.22, 3.55, 26.73], [3.69, 2.14, 25.58], [1.22, 0.71, 24.48], [1.22, 3.56, 23.28], [3.69, 2.13, 22.18], [1.23, 0.7, 21.01], [1.23, 3.55, 19.46], [3.69, 2.13, 19.0]], "relaxed_positions_A": [[0.0, 1.42, 7.07], [1.23, 0.71, 9.07], [0.0, 1.42, 11.07], [1.24, 0.71, 13.03], [-0.0, 1.42, 15.11], [1.23, 0.71, 17.13], [-1.23, 3.56, 7.07], [0.0, 2.85, 9.07], [-1.23, 3.56, 11.07], [0.01, 2.84, 13.04], [-1.24, 3.57, 15.11], [0.0, 2.84, 17.04], [2.47, 1.42, 7.07], [3.7, 0.71, 9.07], [2.47, 1.42, 11.07], [3.71, 0.71, 13.04], [2.45, 1.42, 15.11], [3.7, 0.71, 17.04], [1.23, 3.56, 7.07], [2.47, 2.85, 9.07], [1.23, 3.56, 11.07], [2.48, 2.84, 13.04], [1.23, 3.56, 15.1], [2.47, 2.85, 17.04], [1.2, 0.69, 31.22], [1.2, 3.54, 30.08], [3.67, 2.12, 28.95], [1.21, 0.71, 27.93], [1.21, 3.55, 26.62], [3.68, 2.14, 25.48], [1.21, 0.71, 24.37], [1.22, 3.56, 23.27], [3.7, 2.13, 22.19], [1.22, 0.71, 21.03], [1.23, 3.55, 19.67], [3.7, 2.13, 19.08]], "largest_force_eV_per_A": 0.02}, "run_times": ["structure search with the learned potential PET-MAD and D3 (36 atoms): 85 s on 16 vCPUs (AMD EPYC).", "r²SCAN+rVV10 relaxation of a slab in our DFT code, 5 runs (12 to 36 atoms): 29 to 415 s each on 16 vCPUs (AMD EPYC, Intel Xeon).", "r²SCAN+rVV10 single point of a slab in our DFT code, 4 runs (12 to 36 atoms): 13 to 507 s each on 16 vCPUs (AMD EPYC, Intel Xeon).", "r²SCAN+rVV10 single point of a slab in our DFT code (36 atoms): 1,071 s on 16 vCPUs (Intel Xeon)."]}